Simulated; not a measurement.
{"formula": "MgTiNiPt", "space_group": "F-43m", "property": "magnetic moments under pressure", "method": {"name": "r²SCAN, from cells of slightly less and more volume with the shape and atoms relaxed, at 0 K", "program": "dft", "known_error": "In our tests of r²SCAN on three strongly magnetic metals, the net moment's fall with pressure was within 12% of the measured one in two of them, but three times too small in YFe₂, and in 29 crystals whose d ln m/d ln V was 1 or more, another meta-GGA found no magnetic order in half, and typically differed by a factor of two in the rest."}, "notes": ["The values leave out spin–orbit coupling."], "caution": "The crystal's structure or ground state is in some doubt; see the notes after the results.", "structure": {"cell": {"a": 6.151}, "sites": [["Mg", "4a", 0, 0, 0], ["Ti", "4b", 0.5, 0.5, 0.5], ["Ni", "4c", 0.25, 0.25, 0.25], ["Pt", "4d", 0.75, 0.75, 0.75]], "relaxed_in": "r²SCAN", "starting_structure": "a calculated one from the Alexandria database"}, "values": {"log_moment_slope_with_log_volume": 1.23, "hydrostatic_bulk_modulus_GPa": 155}, "ground_state": {"method": "r²SCAN", "program": "dft", "energy_above_hull_meV_per_atom": 71, "magnetic_order": "antiferromagnetic"}, "notes_on_the_results": {"notes": ["With 2% less and more volume (steps of 0.02 in ln V), and the shape and atoms relaxed, in the same magnetic order, the pressure changes by +3.25 and −2.97 GPa, which is a bulk modulus of 155 GPa.", "The integral of the spin density's size, which is 0.26 μB per atom, changes by −2.48% when squeezed and by +2.45% when stretched, so d ln m/d ln V is 1.23.", "The remaining notes are on the crystal's structure and ground state.", "Only some starts reach its moments, and DFT often gives such a metal moments that the real one lacks, so this one's may not be real."]}, "run_times": {"this_property": ["r²SCAN relaxation in a fixed cell, 5 runs (8 atoms, 864 k-points, spin-polarised): from 18 s (1 step) to 39 s (3 steps) on 16 vCPUs (Intel Xeon), summing to 2.4 min."]}}